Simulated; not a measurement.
{"formula": "Sr2Ge2Se5", "space_group": "P2_1/c", "property": "point defect", "of": {"defect": "Ge vacancy", "site": ["Ge", "4e", 0.4861, 0.0195, 0.6879]}, "method": {"name": "HSE06 supercell at one k-point, with the atoms held where r²SCAN+rVV10 left them after a search in PBEsol, and corrected for its size", "program": "VASP 6.6.1, with our DFT code for the band gap and the permittivities, and pydefect 0.10.1 for the correction"}, "notes": ["Charges from +2 to −2 were calculated, in a supercell of 72 atoms whose images lie 12.1 Å apart. There, at one mean-value k-point, away from Γ, VASP relaxed 19 defect structures with PBEsol, and then, with r²SCAN+rVV10, the best at each charge that the defect held. A relaxation stops, often at its first step in the second functional, once it is predicted to gain under 4 meV more in the first or 8 meV in the second, and that gain is counted. One that runs out of steps may have up to 50 meV left. The size correction (after Kumagai and Oba) uses a static permittivity of 11.5 to 15.6 by axis. Of two sites it is on the one that is lowest at a charge of 0, by 0.50 eV in PBEsol. Its other charges were started only there, and on another site its levels may differ.", "The remaining notes are on the crystal's structure and ground state.", "The gap in r²SCAN+rVV10 is typically 20 to 30% too narrow, by our tests."], "caution": "Some of these results are doubtful; see the notes after them.", "values": {"host_band_gap_eV": 2.15, "stable_charges": [2, 0, -1, -2], "further_charges_may_be_stable": true, "transition_levels": [{"charges": "+2/0", "above_valence_band_eV": 0.99, "below_conduction_band_eV": 1.16}, {"charges": "0/-1", "above_valence_band_eV": 1.49, "below_conduction_band_eV": 0.65}, {"charges": "-1/-2", "above_valence_band_eV": 1.52, "below_conduction_band_eV": 0.63}]}, "structure": {"cell": {"a": 8.451, "b": 12.29, "c": 12.094, "beta": 130.58}, "sites": [["Sr", "4e", 0.0142, 0.1625, 0.4685], ["Sr", "4e", 0.4597, 0.6971, 0.5211], ["Ge", "4e", 0.1589, 0.0507, 0.1638], ["Ge", "4e", 0.4861, 0.0195, 0.6879], ["Se", "4e", 0.0656, 0.2056, 0.2214], ["Se", "4e", 0.0996, 0.0887, 0.9406], ["Se", "4e", 0.253, 0.5575, 0.9575], ["Se", "4e", 0.3224, 0.5079, 0.286], ["Se", "4e", 0.4776, 0.7125, 0.7928]], "relaxed_in": "r²SCAN+rVV10", "starting_structure": "a calculated one from the Materials Project"}, "ground_state": {"method": "r²SCAN+rVV10", "program": "our DFT code", "energy_above_hull_meV_per_atom": 0, "magnetic_order": "none"}, "notes_on_the_results": {"notes": ["VASP then ran HSE06 on five of the defect's structures and on the perfect cell, with the atoms held. Those are the states that were stable in r²SCAN or might become so, and the hybrid hasn't tested any other charge. The valence-band top is the perfect cell's highest level, moved by r²SCAN's step from its k-point to the true top, and the gap of 2.1 eV is HSE06's by our DFT code.", "As the Fermi level rises through the gap, the defect's charge seems to go from +2 to 0, then −1, then −2. (+2/0) lies 0.99 eV above the valence-band top and 1.16 eV below the conduction-band bottom. It takes more than one electron at once (negative U), and there the charge +1 lies 0.28 eV higher. (0/−1) lies 1.49 eV above the valence-band top and 0.65 eV below the conduction-band bottom. (−1/−2) lies 1.52 eV above the valence-band top and 0.63 eV below the conduction-band bottom.", "Counting from the valence-band top, the study from r²SCAN+rVV10's energies, in the same gap, has (+2/0) at 0.87 eV; (0/−1) at 1.41 eV; (−1/−2) at 1.51 eV.", "At a charge of 0, one Se atom nearby moves 1.3 Å towards the site, and then has 1 Se at 2.38 Å and 1 Ge at 2.65 Å, and 4 atoms have between them formed 1 Se–Se bond of 2.38 Å and 2 Ge–Se bonds of 2.58 to 2.65 Å. At a charge of −1, with one unpaired electron and 63% of the atoms' spin on one Ge and two Se, one Se atom nearby moves 1.2 Å towards the site, and then has 1 Se at 2.40 Å and 1 Ge at 2.83 Å, and 4 atoms have between them formed 1 Se–Se bond of 2.40 Å and 2 Ge–Se bonds of 2.76 to 2.83 Å. At a charge of −2, one Ge atom nearby moves 1.1 Å towards the site, and then has 3 Se at 2.33 to 2.39 Å and 1 Ge at 2.45 Å, while one other Ge atom moves 0.8 Å towards the site, and 6 atoms have between them formed 2 Ge–Se bonds of 2.33 to 2.86 Å and 1 Se–Se bond of 2.42 Å. At a charge of +2, one Se atom nearby moves 2.1 Å, into the empty site, and then has 2 Se at 2.40 to 2.71 Å and 1 Ge at 2.48 Å, and 5 atoms have between them formed 3 Se–Se bonds of 2.40 to 2.71 Å and 1 Ge–Se bond of 2.48 Å.", "At a charge of +2 it has in effect become Se on Ge's site beside a vacancy of Se. No barrier to that change was calculated, so a plain vacancy may persist, with other levels. Only the nearest neighbours are listed, so longer bonds may be left out.", "The study in r²SCAN has these doubts, which the hybrid hasn't tested. Two or more of the vacancy's holes can bond the anions around it in many ways, and the search began from few of those. In our tests on cations' vacancies a wider one lowered some states by over 1 eV, and changed the stable charges of 25 of 38, mostly by adding a positive one low in the gap. So at the charges that hold that many holes the energy may be too high, and a stable charge or a level may be missing or wrong. A separate search, for the crystal's doping limits, found this defect lower, with a formation energy at the valence-band top of 4.34 eV at a charge of −2, 6.14 eV at −3 and 7.81 eV at −4, though perhaps on another site. So a stable charge or a level may be missing or wrong here.", "The charge −1 is stable by only 0.02 eV, which is within this method's error, so it may not be stable at all."], "on_the_method": {"known_error": "This sort of defect wasn't checked systematically, but donors' levels deeper than 0.1 eV were 0.3 eV from measured ones on average, and anion vacancies' 0.5 eV."}}, "run_times": {"this_property": ["Our DFT code, r²SCAN single point (36 atoms, 12 k-points): 48 s on 4 vCPUs (AMD EPYC).", "Our DFT code, r²SCAN single point (36 atoms, 54 k-points): 38 s on 16 vCPUs (AMD EPYC).", "Our DFT code, r²SCAN single point with band energies, 3 runs (36 atoms, 12 k-points): from 33 s (bands at 29 k-points) to 57 s (bands at 54 k-points) on 16 vCPUs (AMD EPYC), summing to 2.0 min.", "Our DFT code, HSE06 single point with band energies (36 atoms, 8 k-points, bands at 2 k-points): 6.0 min on 32 vCPUs (AMD EPYC).", "Our DFT code, r²SCAN single point with band energies (36 atoms, 24 k-points, bands at 4 k-points): 19 s on 16 vCPUs (AMD EPYC).", "Our DFT code, r²SCAN DFPT Γ-point phonons, permittivity and Born charges with their ground state (36 atoms, 24 k-points, further k-points of its own for the field's response): 7.3 min on 16 vCPUs (AMD EPYC).", "pydefect, finite-size charge corrections, 22 runs: 2 to 3 s each on 4 vCPUs (AMD EPYC), summing to 50 s.", "Its runs, timed or not, include those on the perfect crystal, and the semilocal search for the defect's structures."]}}